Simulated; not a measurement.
{"formula": "Cu2AsPO7", "space_group": "Cm", "property": "electronic permittivity and Born charges", "method": {"name": "HSE06 perturbation theory, with the ions held, on the structure from r²SCAN, in its magnetic order", "program": "dft", "known_error": "In our tests of HSE06 on 15 magnetic insulators, beside four in which it gave no value or didn't finish, the electronic permittivity was typically 6% from the measured one, and no crystal's mean error was much over 10%, except in two compounds of Eu, whose values were 20 and 51% too high."}, "notes": ["The indices and the reflectance, at normal incidence, hold well below the gap and above the vibrations, and the polarisability is by Clausius and Mossotti's relation. A single permittivity is a mean over directions, and the single index and the reflectance follow from the mean electronic permittivity. The principal indices are listed lowest first, and the birefringence is their spread.", "Tensors have x along a and y in the plane of a and b, and a Born tensor is that of the atom at its site's listed position, with a row for each direction of the field. An element's sites are numbered in the structure's order.", "The structure's stability wasn't tested in HSE06.", "The remaining notes are on the crystal's structure and ground state.", "r²SCAN can choose the wrong magnetic order, or give one to a crystal that really has none."], "caution": "Some of these results are doubtful; see the notes after them.", "values": {"electronic_permittivity": 3.28, "refractive_index": 1.81, "principal_refractive_indices": [1.718, 1.85, 1.863], "birefringence": 0.146, "reflectance_below_the_gap": 0.083, "electronic_polarisability_Å3_per_formula_unit": 13.2, "electronic_permittivity_tensor": [[3.06, 0, 0.2], [0, 3.47, 0], [0.2, 0, 3.32]], "born_charges_e": [{"site": "Cu", "mean": 2.27, "tensor": [[1.92, -0.07, 0.26], [-0.23, 2.66, 0.08], [0.31, -0.03, 2.21]]}, {"site": "As", "mean": 3.88, "tensor": [[3.95, 0, 0.2], [0, 3.66, 0], [-0.22, 0, 4.01]]}, {"site": "P", "mean": 4.09, "tensor": [[4.11, 0, -0.15], [0, 3.95, 0], [0.03, 0, 4.21]]}, {"site": "O1", "mean": -1.79, "tensor": [[-1.21, 0, -0.51], [0, -1.68, 0], [-0.46, 0, -2.48]]}, {"site": "O2", "mean": -2.03, "tensor": [[-3.73, 0, 0.91], [0, -1.03, 0], [0.74, 0, -1.32]]}, {"site": "O3", "mean": -1.92, "tensor": [[-1.71, 0, -0.85], [0, -1.66, 0], [-0.75, 0, -2.38]]}, {"site": "O4", "mean": -1.75, "tensor": [[-1.2, -0.02, -0.03], [0.03, -2.3, -0.78], [-0.03, -0.88, -1.73]]}, {"site": "O5", "mean": -1.64, "tensor": [[-1.43, -0.09, -0.02], [-0.12, -1.98, -0.57], [0.04, -0.59, -1.5]]}]}, "structure": {"cell": {"a": 7.025, "b": 8.171, "c": 4.745, "beta": 110.49}, "sites": [["Cu", "4b", 0, 0.1883, 0], ["As", "2a", 0.2862, 0, 0.6174], ["P", "2a", 0.6919, 0, 0.4362], ["O", "2a", 0.1159, 0, 0.2643], ["O", "2a", 0.5248, 0, 0.5888], ["O", "2a", 0.8909, 0, 0.7189], ["O", "4b", 0.1814, 0.3455, 0.2572], ["O", "4b", 0.2756, 0.169, 0.8086]], "relaxed_in": "r²SCAN", "starting_structure": "a calculated one from the Open Quantum Materials Database"}, "ground_state": {"method": "r²SCAN", "program": "dft", "energy_above_hull_meV_per_atom": 8, "magnetic_order": "antiferromagnetic"}, "notes_on_the_results": {"notes": ["Where the gap without exact exchange is narrow or closed, as it is here, HSE06's electronic permittivity can be far off.", "The remaining notes are on the crystal's structure and ground state.", "The crystal's relaxation moved far from the starting structure.", "Without a U, the gap in r²SCAN of a compound with moments on an open d shell can be several times too narrow."]}, "run_times": {"this_property": ["HSE06 single point (22 atoms, 36 k-points, spin-polarised): 47 s on 16 vCPUs (AMD EPYC).", "HSE06 DFPT permittivity and Born charges with their ground state (22 atoms, 36 k-points, further k-points of its own for the field's response, spin-polarised): 8.5 min on 32 vCPUs (Intel Xeon).", "Together these used 4.7 vCPU-hours."]}}